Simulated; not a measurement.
{"film": "amorphous In–Ga–Zn oxide (In:Ga:Zn = 3:1:1)", "defect": "an oxygen vacancy", "method": "Plane-wave PAW DFT in VASP 6.6.1, with the potentials In_d, Ga_d_GW, Zn, O and H, at 450 eV, in a periodic amorphous cell of about 72 metal atoms, made self-consistent at the one k-point (¼, ¼, ¼). Each run begins with a rough one in PBEsol, which in a charged cell gives a BRMIX warning, as it starts from neutral atoms. Every run is a single point at a structure that r²SCAN relaxed in our DFT code, in a cell that a learned potential had quenched. A defect's structure is a minimum from a search about one site. It needn't be the lowest there, nor its charge the stable one. The cell has one defect for about 100 O, and a uniform background cancels any charge. Its O are matched to the perfect film's by the least movement, which also names any vacant site, and a distance from the defect is from the nearest of that site and its H. The O K edge is the absorption of X-rays by one O's 1s electron, in the dipole approximation, as the mean of three polarisations. The cell is made self-consistent, without spin, with a whole 1s electron or half of one taken from that O and from the cell, in the meta-GGA r²SCAN or LAK. With that density held, the empty levels are found at four special k-points. A line's energy is its level, plus the cost in total energy of the whole hole in the same functional, plus one constant for each method, which puts crystalline ZnO's highest peak at 537.6 eV, the median of seven published spectra, which span 1.1 eV. Lines are Gaussians, 1 eV wide at half height, and there are no vibrations or excitations of a second electron. Everything is for 528 to 548 eV. The edge is where the cross-section first reaches 0.25 Mb, the mean energy is weighted by it, and a peak is a maximum that stands out by 3% of the highest. An initial-state shift is the depth of r²SCAN's 1s level with no hole, less the mean in the perfect cell. For that, the levels of the half of the atoms that lie furthest from the defect are aligned with the perfect cell's. The O is the hydroxyl's, or at a vacancy the one within 4 Å whose level the vacancy changes most, up or down. It's compared with the O at the same site of the perfect film. A film's spectrum would be the mean over all its O. The initial-state shifts aren't corrected for the charged defect's periodic images or background. In, Ga and Zn count as bonded to O within 2.65, 2.35 and 2.5 Å, and to H within 2.45, 2.2 and 2.25, and H to O within 1.3.", "film's_making": "The film is modelled by 8 cubic, periodic and stoichiometric cells of 168 atoms, with no surface and no hydrogen of their own. A learned potential cooled each from a melt, at 10 K/ps from 1,900 to 700 K, at no pressure. r²SCAN relaxed the cells to zero pressure, though a cube keeps a shear stress of about 1 GPa, and aged them: it put a vacancy (neutral, and +2) or a proton at each O, or a hydride beside each metal atom, relaxed, undid that and relaxed again, and kept any form that was over 0.04 eV lower with no O–O or metal–metal bond. A wider search can still find lower ones. A sputtered or ALD film isn't made so, and its structure may differ.", "known_errors": "At three sites in r²SCAN with a whole hole, a 3×3×3 mesh in place of the four k-points changed the cross-section by 1% on average, and moved the edge and peaks by at most 0.1 eV, though a faint peak can come or go. No larger cell was tried, and no second code has repeated a spectrum.", "lab_check": "Six measured peaks of crystalline β-Ga₂O₃, In₂O₃ and Mg(OH)₂ were compared with our nearest ones. On the scale that we had fixed beforehand, from the highest peaks of ZnO and MgO, r²SCAN's with a whole hole were 1.0 eV off on average, or 30% of the peaks' spacing, which misses our bar of 15%. That matched different peaks of MgO, so after seeing the spectra we set the scale here on ZnO alone. On it the miss is 0.5 eV (15%) with a whole hole in either functional, which is no fresh test. Half a hole does as well on the oxides, but gives no separate first peak in the hydroxide. The heights weren't checked, and we found no measured spectrum of a film like these or of a defect.", "series": "O K edges: oxygen vacancies in amorphous In–Ga–Zn oxide (In:Ga:Zn = 3:1:1)", "cell": {"name": "cell 8, site 123", "atoms_with_no_defect": "In42 Ga14 Zn14 O98", "side_Å": 12.97, "film's_density_g/cm³": 6.27}, "charge": "+2", "metals_about_the_vacant_site_in_the_perfect_film": "In4", "atoms_within_4_Å_of_the_defect_or_described_below,_by_their_numbers_in_this_cell,_xyz_in_Å": "the vacant site: 0.00 0.00 0.00; O 127: 0.43 -0.87 1.10; In 26: 1.31 1.80 -0.06; In 2: -0.69 0.24 -2.39; In 13: 0.56 -2.58 -0.20; O 119: -0.13 -1.72 -2.02; In 11: -1.42 -1.11 2.04; O 128: -2.65 -0.97 0.46; O 130: 2.08 0.96 -1.74; O 92: 0.07 2.57 1.31; In 25: 2.18 -0.40 2.12; O 136: 2.49 -1.89 -0.45; O 86: 2.92 1.15 1.01; Ga 53: 3.08 -0.61 -1.61; O 153: -2.68 0.75 -2.18; O 151: -0.31 2.24 -2.82; O 78: -1.64 0.55 3.28; In 28: -1.84 2.45 2.12; O 124: -1.30 -3.52 0.29; Ga 52: -2.88 -2.65 -0.17", "about_this_form": ["A wider search in r²SCAN has since found a lower form at this site and charge."], "O": "atom 130", "is": "the most changed O within 4 Å", "neighbours_(and_how_many_O_each_metal_has)": "Ga at 1.86 Å (4 O), In at 2.03 Å (4 O), Zn at 2.07 Å (4 O)", "from_the_defect_Å": 2.88, "in_the_perfect_film": "Ga at 1.83 Å (4 O), Zn at 1.95 Å (4 O), In at 2.08 Å (5 O)", "moved_from_there_Å": 0.29, "initial-state_shift_in_r²SCAN_eV": 0.77, "of_which_the_change_from_the_perfect_film_eV": 0.74, "absorption_in_the_perfect_film": {"cross-section_in_Mb_at_every_0.5_eV_from_528_eV": {"r²SCAN, whole hole": "0.00 0.00 0.00 0.00 0.00 0.01 0.05 0.11 0.23 0.44 0.72 0.89 0.92 0.88 0.97 1.07 0.92 0.71 0.66 0.58 0.53 0.54 0.53 0.52 0.53 0.54 0.55 0.51 0.49 0.47 0.43 0.44 0.46 0.41 0.36 0.33 0.33 0.36 0.39 0.40 0.40", "r²SCAN, half a hole": "0.00 0.00 0.00 0.00 0.01 0.04 0.09 0.16 0.24 0.39 0.60 0.78 0.82 0.84 1.01 1.18 1.08 0.99 0.93 0.80 0.69 0.61 0.63 0.64 0.65 0.68 0.65 0.65 0.63 0.55 0.53 0.56 0.53 0.46 0.41 0.39 0.40 0.43 0.44 0.44 0.45", "LAK, whole hole": "0.00 0.00 0.00 0.00 0.00 0.02 0.05 0.12 0.24 0.46 0.73 0.88 0.89 0.85 0.93 1.05 0.91 0.71 0.64 0.55 0.50 0.52 0.50 0.49 0.51 0.53 0.53 0.49 0.47 0.45 0.42 0.43 0.45 0.41 0.36 0.32 0.33 0.36 0.39 0.39 0.39"}, "peaks_in_eV_(and_Mb)": {"r²SCAN, whole hole": "533.8 (0.92), 535.5 (1.07), 543.9 (0.46)", "r²SCAN, half a hole": "535.5 (1.18), 540.5 (0.68)", "LAK, whole hole": "533.8 (0.90), 535.5 (1.05), 540.8 (0.53), 543.9 (0.45)"}, "edge_eV": {"r²SCAN, whole hole": 532.06, "r²SCAN, half a hole": 532.06, "LAK, whole hole": 532.03}, "mean_energy_eV": {"r²SCAN, whole hole": 538.69, "r²SCAN, half a hole": 538.94, "LAK, whole hole": 538.68}}, "absorption_with_the_defect": {"cross-section_in_Mb_at_every_0.5_eV_from_528_eV": {"r²SCAN, whole hole": "0.00 0.00 0.00 0.00 0.03 0.17 0.27 0.24 0.32 0.58 0.76 0.82 0.81 0.81 0.97 1.07 0.92 0.67 0.52 0.46 0.47 0.56 0.57 0.47 0.42 0.42 0.47 0.51 0.48 0.43 0.39 0.36 0.35 0.34 0.32 0.33 0.36 0.40 0.43 0.47 0.48", "r²SCAN, half a hole": "0.00 0.00 0.00 0.01 0.08 0.23 0.31 0.33 0.42 0.54 0.68 0.76 0.75 0.80 1.04 1.31 1.24 0.92 0.70 0.61 0.67 0.70 0.61 0.54 0.51 0.55 0.60 0.62 0.60 0.52 0.45 0.42 0.41 0.38 0.36 0.39 0.42 0.43 0.48 0.51 0.51", "LAK, whole hole": "0.00 0.00 0.00 0.01 0.06 0.22 0.25 0.20 0.33 0.60 0.73 0.78 0.78 0.80 0.96 1.04 0.90 0.66 0.52 0.45 0.45 0.53 0.54 0.46 0.40 0.40 0.45 0.48 0.45 0.42 0.39 0.36 0.35 0.34 0.32 0.33 0.36 0.39 0.43 0.47 0.47"}, "peaks_in_eV_(and_Mb)": {"r²SCAN, whole hole": "531.0 (0.27), 535.4 (1.07), 538.8 (0.58), 541.5 (0.51)", "r²SCAN, half a hole": "535.7 (1.34), 538.3 (0.71), 541.6 (0.62)", "LAK, whole hole": "530.8 (0.27), 535.4 (1.04), 538.8 (0.55), 541.5 (0.48)"}, "edge_eV": {"r²SCAN, whole hole": 530.79, "r²SCAN, half a hole": 530.58, "LAK, whole hole": 530.61}, "mean_energy_eV": {"r²SCAN, whole hole": 538.43, "r²SCAN, half a hole": 538.5, "LAK, whole hole": 538.42}}, "change_from_the_perfect_film_eV": {"edge": {"r²SCAN, whole hole": -1.27, "r²SCAN, half a hole": -1.48, "LAK, whole hole": -1.42}, "mean energy": {"r²SCAN, whole hole": -0.26, "r²SCAN, half a hole": -0.44, "LAK, whole hole": -0.26}}, "run_times": ["r²SCAN ground state, with core levels and field gradients, in VASP, 2 runs (167 to 168 atoms): 690 to 752 s each on 16 vCPUs (AMD EPYC).", "r²SCAN single point with a core hole, and its absorption at that density, in VASP, 2 runs (167 to 168 atoms): 2,474 to 2,911 s each on 16 vCPUs (AMD EPYC, Intel Xeon).", "r²SCAN single point with half a core hole, and its absorption at that density, in VASP, 2 runs (167 to 168 atoms): 2,950 to 2,975 s each on 16 vCPUs (AMD EPYC, Intel Xeon).", "LAK single point with a core hole, and its absorption at that density, in VASP, 2 runs (167 to 168 atoms): 1,559 to 3,863 s each on 16 vCPUs (AMD EPYC).", "LAK ground state, with core levels and field gradients, in VASP, 2 runs (167 to 168 atoms): 587 to 721 s each on 16 vCPUs (AMD EPYC, Intel Xeon)."]}